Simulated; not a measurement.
{"formula": "Au5GaSn", "space_group": "P4/mmm", "property": "orbital make-up of the electronic states", "method": {"name": "r²SCAN, with Löwdin's projections of the states", "program": "our DFT code", "known_error": "In our tests on 61 crystals, our DFT code and VASP agreed within 0.05 eV on a centre and 1 point on a share nine times in ten, but another choice of orbitals often changes a share by 10 to 60% of itself, and typically moves a centre by 0.1 eV, or by 0.3 for an early metal's d and 0.7 for a metal's p."}, "notes": ["Our DFT code projects the states on free atoms' orbitals, made orthogonal by Löwdin's method, and our own script averages over energy, so counts and shares are approximate.", "A shell's centre is the mean energy of the middle 80% of its filled states, over all its element's atoms, and its marks are the means around their 10% and 90% points. Its count includes its share of the bonds, so a formally empty shell has one too.", "Energies are from the Fermi level, and states are counted down to −12 eV, or −17 for Ga 4s, Ga 4p, Sn 5s and Sn 5p. A shell may have gaps between its marks, so its centre is a mean and needn't be a level. Weight in a distant band can pull a mark far out, and the centre too.", "Densities of states are of both spins, and are converged to about 5%, except beside narrow peaks and in dips. Those at the Fermi level are averaged over about 0.1 eV, so beside a steep edge they take in its tail.", "The rest of the states lies in shells that aren't named, such as most elements' outer s, or in no orbital, as between the atoms. Most metals' empty p shells aren't projected on, so their neighbours' counts and shares take in part of that weight.", "These states are calculated without spin–orbit coupling, which would split Au 5d and Sn 5p."], "structure": {"cell": {"a": 4.218, "c": 7.496}, "sites": [["Au", "1a", 0, 0, 0], ["Au", "4i", 0, 0.5, 0.291], ["Ga", "1d", 0.5, 0.5, 0.5], ["Sn", "1c", 0.5, 0.5, 0]], "relaxed_in": "r²SCAN", "starting_structure": "a calculated one from the Alexandria database"}, "values": {"filled_shells": {"Au 5d": {"electrons_per_atom": 9.7, "centre_eV": -4.58, "lower_mark_eV": -6.2, "upper_mark_eV": -2.9}, "Ga 4s": {"electrons_per_atom": 1.3, "centre_eV": -7.34, "lower_mark_eV": -9.7, "upper_mark_eV": -1.8}, "Ga 4p": {"electrons_per_atom": 2.5, "centre_eV": -4.22, "lower_mark_eV": -7.4, "upper_mark_eV": -0.6}, "Sn 5s": {"electrons_per_atom": 1.7, "centre_eV": -7.1, "lower_mark_eV": -10.2, "upper_mark_eV": -1.2}, "Sn 5p": {"electrons_per_atom": 2.7, "centre_eV": -4.18, "lower_mark_eV": -7.4, "upper_mark_eV": -0.6}}, "states_at_the_fermi_level_per_eV_per_atom": 0.35, "mean_states_per_eV_per_atom_in_ranges_from_the_fermi_level": {"−1.5 to 0 eV": 0.37, "−0.3 to 0 eV": 0.34, "0 to 0.3 eV": 0.34, "0 to 1.5 eV": 0.32}, "shares_at_the_fermi_level_percent": {"Au 5d": 21, "Sn 5p": 19, "Ga 4p": 17, "Sn 5s": 5, "Ga 4s": 4, "the rest": 34}, "states_at_the_fermi_level_per_eV_per_atom_of_its_element": {"Au 5d": 0.1, "Ga 4s": 0.099, "Ga 4p": 0.42, "Sn 5s": 0.12, "Sn 5p": 0.46}}, "ground_state": {"method": "r²SCAN", "program": "our DFT code", "energy_above_hull_meV_per_atom": 91, "magnetic_order": "none"}, "repeats": [{"of": "the analysis of the shells", "report": ["Our own script projected VASP's r²SCAN states of our DFT code's structure on free atoms' orbitals, made orthogonal by Löwdin's method, so counts and shares are approximate.", "Filled states per atom, of the shells that this analysis covers, with their centre, and in brackets their mean energies around the 10% and the 90% mark: Au 5d, 9.7 electrons at −4.60 eV (−6.16 to −2.93); Ga 4s, 1.3 electrons at −7.29 eV (−9.73 to −1.80); Ga 4p, 2.5 electrons at −4.20 eV (−7.40 to −0.58); Sn 5s, 1.7 electrons at −7.05 eV (−10.13 to −1.18); Sn 5p, 2.7 electrons at −4.18 eV (−7.37 to −0.61).", "Energies are from the Fermi level, and states are counted down to −12 eV, or −17 for Ga 4s, Ga 4p, Sn 5s and Sn 5p. A shell may have gaps between its marks, and a little weight in a distant band can pull either one far out."]}, {"of": "the analysis of the Fermi level", "report": ["Our own script projected VASP's r²SCAN states of our DFT code's structure on free atoms' orbitals, made orthogonal by Löwdin's method, so counts and shares are approximate.", "States at the Fermi level, per eV and per atom of each element: Au 5d 0.092, Ga 4s 0.095, Ga 4p 0.402, Sn 5s 0.114 and Sn 5p 0.432. So the states there are 20% Au 5d, 4% Ga 4s, 18% Ga 4p, 5% Sn 5s, 19% Sn 5p and 34% in other orbitals.", "All the states, of both spins, per eV and atom: 0.327 at the Fermi level. Below it they average 0.333 over 0.3 eV and 0.364 over 1.5 eV, and above it 0.343 and 0.316.", "Within 1.5 eV of the Fermi level, and averaged over about 0.1 eV, that density is highest (0.45) at −1.00 eV. It is lowest (0.27) at the lower end of that range."]}], "notes_on_the_results": {"notes": ["Within 1.5 eV of the Fermi level the density of states, per eV and atom and averaged over about 0.1 eV, is highest (0.46) at −1.00 eV. Within 1.5 eV of the Fermi level it is lowest (0.27) at the lower end of that range."]}, "run_times": {"this_property": ["Our DFT code, r²SCAN single point with density of states (7 atoms, 405 k-points, 2,304-point k-mesh for the density of states): 59 s on 4 vCPUs (Intel Xeon)."]}}